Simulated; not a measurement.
{"formula": "Li2In2GeSe6", "space_group": "Cc", "property": "an insulator's gap by self-consistent GW, with excitons in the screening", "method": {"name": "QSGW with the vertex, starting from the crystal as relaxed in r²SCAN+rVV10", "program": "VASP 6.6.1; our DFT code", "as_run": ["QSGW with the vertex, by VASP on top of our DFT code's G₀W₀, on the structure that r²SCAN+rVV10 relaxed in our DFT code, without spin–orbit coupling or phonons. Starting from HSE06, the levels and orbitals are iterated in both G and the screening, first plainly and then with the attraction between electrons and holes in the screening."], "by_quantity": ["band gap, least direct gap: QSGW with the vertex"], "in_general": "Quasiparticle self-consistent GW, with a vertex that adds the attraction between electrons and holes to its screening, and so removes most of plain QSGW's excess. A like method missed measured gaps by 0.3 eV on average over 101 crystals (Großmann and colleagues, 2025). Spin–orbit coupling and phonons, which both narrow gaps, are left out. Our DFT code calculates the first step and VASP the further cycles. Our own scripts extrapolate the first step in plane waves and k-points, add the cycles' change, corrected for their coarse mesh, and interpolate onto denser bands.", "caveats": ["The vertex's step is from 3 k-points, with 78 filled bands and 42 empty ones. The numerical error is about ±0.24 eV, its largest part from the vertex's bands and cycles."]}, "notes": ["QSGW with the vertex, by VASP on top of our DFT code's G₀W₀, on the structure that r²SCAN+rVV10 relaxed in our DFT code, without spin–orbit coupling or phonons. Starting from HSE06, the levels and orbitals are iterated in both G and the screening, first plainly and then with the attraction between electrons and holes in the screening.", "The attraction between electrons and holes makes the electrons screen more strongly, and that is what narrows the gap."], "structure": {"cell": {"a": 12.762, "b": 7.449, "c": 12.694, "beta": 110.04}, "sites": [["Li", "4a", 0, 0.1005, 0], ["Li", "4a", 0.211, 0.2947, 0.6676], ["In", "4a", 0.0234, 0.4068, 0.3142], ["In", "4a", 0.3458, 0.0702, 0.0102], ["Ge", "4a", 0.275, 0.2336, 0.2517], ["Se", "4a", 0.0182, 0.2549, 0.4971], ["Se", "4a", 0.1965, 0.2623, 0.0577], ["Se", "4a", 0.2031, 0.9775, 0.3061], ["Se", "4a", 0.2299, 0.4859, 0.3371], ["Se", "4a", 0.3972, 0.2301, 0.6235], ["Se", "4a", 0.4684, 0.2491, 0.3031]], "relaxed_in": "r²SCAN+rVV10", "starting_structure": "a measured one from the Crystallography Open Database"}, "values": {"band_gap_by_QSGW_with_the_vertex_in_eV": 2.93, "least_direct_gap_by_QSGW_with_the_vertex_in_eV": 2.93}, "notes_on_the_results": {"notes": ["Band gap by QSGW with the vertex: 2.93 eV, direct, at Γ.", "Between the two edge states HSE06 gives a gap of 2.16 eV, one step of GW from it gives 2.90, QSGW gives 3.16 and QSGW with the vertex gives 2.93.", "Spin–orbit coupling narrows r²SCAN's gap by 0.06 eV, which isn't included."], "on_the_method": {"uncertainty_of_the_calculation": {"band gap": "0.24 eV"}}}, "run_times": {"this_calculation": ["Our DFT code, G₀W₀@HSE06 quasiparticle energies with their ground state (22 atoms, 4 k-points, 1,429 bands, 100 eV screening cutoff): 54 s on 16 vCPUs (Intel Xeon).", "Our DFT code, G₀W₀@HSE06 quasiparticle energies with their ground state (22 atoms, 9 k-points, 1,429 bands, 100 eV screening cutoff): 98 s on 60 vCPUs (AMD EPYC).", "Our DFT code, G₀W₀@r²SCAN quasiparticle energies with their ground state, 2 runs (22 atoms, 1 k-point): 20 s (1,429 bands, 100 eV screening cutoff) and 56 s (1,543 bands, 105 eV screening cutoff) on 4 vCPUs (AMD EPYC).", "Our DFT code, G₀W₀@r²SCAN quasiparticle energies with their ground state (22 atoms, 1 k-point, 2,886 bands, 165 eV screening cutoff): 31 s on 16 vCPUs (AMD EPYC).", "Our DFT code, G₀W₀@r²SCAN quasiparticle energies with their ground state (22 atoms, 1 k-point, 5,554 bands, 260 eV screening cutoff): 2.4 min on 60 vCPUs (AMD EPYC).", "Our DFT code, r²SCAN+rVV10 single point with band energies (22 atoms, 18 k-points, bands at 3 k-points): 24 s on 4 vCPUs (AMD EPYC).", "Our DFT code, r²SCAN single point (22 atoms, 18 k-points): 15 s on 4 vCPUs (AMD EPYC).", "Our DFT code, r²SCAN single point (22 atoms, 75 k-points): 26 s on 16 vCPUs (Intel Xeon).", "Our DFT code, r²SCAN single point with band energies, 2 runs (22 atoms, 18 k-points): 19 s (bands at 15 k-points) and 37 s (bands at 54 k-points) on 16 vCPUs (Intel Xeon).", "Our DFT code, r²SCAN single point with band energies, 2 runs (22 atoms, 18 k-points): 15 s (bands at 1 k-point) and 19 s (bands at 5 k-points) on 4 vCPUs (AMD EPYC).", "Our DFT code, r²SCAN+SOC single point with band energies (22 atoms, 18 k-points, with a search for the band edges over many further k-points): 52 s on 16 vCPUs (Intel Xeon)."]}}